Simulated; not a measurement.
{"formula": "GaP", "space_group": "P4_2/mnm", "property": "spin–orbit splittings at the band edges", "method": {"name": "r²SCAN with spin–orbit coupling", "program": "dft", "known_error": "In our tests on 11 semiconductors with no atom heavier than tellurium, r²SCAN's split-off energies were typically 5% under the measured ones (in Carrier and Wei, arXiv:cond-mat/0403409), while its gaps are usually too narrow, and its spin splittings have had only one test against measurement (Sakano et al., arXiv:1205.3005)."}, "notes": ["The bands, and so the gap, were made self-consistent with spin–orbit coupling, with no atom moved.", "The crystal has an inversion, which with time reversal keeps every level twofold, so no band's spins are split.", "The remaining notes are on the crystal's structure and ground state.", "The gap in r²SCAN is typically 20 to 30% too narrow, by our tests."], "caution": "Some of these results are doubtful; see the notes after them.", "structure": {"cell": {"a": 6.655, "c": 3.859}, "sites": [["Ga", "4f", 0.1758, 0.1758, 0], ["P", "4g", 0.1832, 0.8168, 0]], "relaxed_in": "r²SCAN", "starting_structure": "a calculated one from the Alexandria database"}, "values": {"r²SCAN_gap_without_the_coupling_eV": 1.43, "r²SCAN_gap_with_the_coupling_eV": 1.4, "valence_top_at": "Γ", "conduction_bottom_at": "A", "valence_spin_splitting_meV": 0, "valence_spin_splitting_coefficient_α_eV_Å": 0, "conduction_spin_splitting_meV": 0, "conduction_spin_splitting_coefficient_α_eV_Å": 0}, "measured": ["Measured on GaP (sphalerite, F-43m): band gap 2.24 eV (298 K).", "Measured on GaP (F-43m): band gap 2.3 eV (p-type).", "Measured on GaP (phase not stated): band gap 2.3 eV (rounded value)."], "ground_state": {"method": "r²SCAN", "program": "dft", "energy_above_hull_meV_per_atom": 91, "magnetic_order": "none"}, "notes_on_the_results": {"notes": ["Without the coupling, the valence edge at Γ has three levels within 153 meV. With it, the second pair of levels there lies 42 meV lower than the first, and the third 189 meV lower. The closest fit to one threefold level has a split-off energy of 77 meV. That doesn't count as a value, since without the coupling another level lies only 155 meV beyond them, and may be among those pairs.", "Without the coupling, the conduction edge isn't a threefold level that lies clear of the other bands, so it gets no split-off energy.", "The remaining notes are on the crystal's structure and ground state.", "The crystal lies 91 meV per atom above another structure of this formula, a measured one (COD 9008846) in space group F-43m."]}, "run_times": {"this_property": ["r²SCAN+SOC single point with band energies (8 atoms, 48 k-points, with a search for the band edges over many further k-points): 8 s on 16 vCPUs (AMD EPYC)."]}}